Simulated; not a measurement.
{"formula": "AlN", "crystal": "AlN", "space_group": "P6_3mc", "property": "how much a point defect lowers the lattice thermal conductivity", "of": {"defect": "H on N's site", "site": "2b (0.3333, 0.6667, 0.3833)", "charge": 2, "unpaired_electrons": 0, "guest's_distance_from_that_site_in_r²SCAN_Å": 0.2, "masses_amu": {"H": 1.0, "N": 14.0}, "1e20_per_cm3_as_percent_of_the_atoms": 0.1}, "series": ["Defects on N's site in AlN, at a charge of +2, as scatterers of heat", "H on N's site in AlN, at each charge, as a scatterer of heat", "H on N's site in different crystals, at a charge of +2, as a scatterer of heat"], "method": {"programs": "VASP 6.6.1 for the forces, phono3py 4.13 for three-phonon scattering and the Boltzmann equation, FourPhonon 1.3 for four-phonon scattering, and our own scripts for the sum over the three lowest branches, isotope scattering (by Tamura's formula), relaxations, force constants and T-matrix", "steps": ["The defect's spin and starting structure were taken from a separate search of ours in VASP, among several structures. By that search's energies in r²SCAN, set against HSE06's band edges, this is its stable charge for Fermi levels from 0 to 3.24 eV above the valence-band top, in a gap of 5.6 eV.", "It was relaxed in r²SCAN in supercells of 72 and 192 sites, and from r²SCAN's structure in HSE06 and in PBEsol in 72, each at that method's own lattice constants, in a uniform background charge. Since one k-point can distort a defect in the small supercell, r²SCAN relaxed it there with 3 symmetric ones, and the force that one alone then leaves was taken out of the other two methods' relaxations. Its distances and stretching constants are given for the large supercell in r²SCAN, and for the small one in the other two.", "In each of those, force constants were calculated for the guest and its first neighbours, and for any far-moved or spin-bearing atoms and their neighbours, by moves of ±0.02 Å, with symmetry used for equivalent atoms. In r²SCAN's small supercell that was done for the nearest 18 atoms, out to about the second neighbours, and every method takes the outer ones' part from there. HSE06 and PBEsol take the change from the small supercell to the large one from r²SCAN. Further out, to about 9 Å, the change in the force constants comes from the defect's strain and the pure crystal's third-order constants.", "Each phonon's rate of scattering is the T-matrix's, which holds to all orders for one defect in an endless crystal (after Mingo and others, 2010). It's averaged over the defect's orientations, multiplied by the concentration, and added to the phonon's other rates. A rate that is given for a frequency is a weighted mean over the phonons within about 12% of it, each scaled to it as the fourth power (or within about 20% and as the square, for the pure crystal's). So near a sharp resonance it can be far from the rate at that very frequency. Mass and bonds interfere, so their separate parts don't add up to the whole. A resonance here is a frequency at which one scattering channel's phase shift rises through an odd multiple of π/2, where that channel scatters as strongly as it can. It may be sharp or very broad, and is counted only if the shift goes on by at least 0.1π before it falls back. The shifts are found with the crystal's spectrum smoothed over about 0.2% of its highest frequency, so a resonance that needs a sharper feature of that spectrum, such as a flat band's edge, isn't counted. In 200 tests on coarser grids of frequencies and wavevectors, 96% gave the same result within 3%. In the others the lowest resonance moved by up to 60%, or was found on only one grid.", "The pure crystal was relaxed in each method, at 0 K and with no thermal expansion. HSE06's was relaxed in r²SCAN with the hybrid's change in the forces and stress added, as found in a supercell of 72 atoms.", "Its harmonic force constants come from moving each atom by ±0.02 Å, in r²SCAN in a supercell of 192 atoms. HSE06's and PBEsol's are those, plus the method's own difference from r²SCAN in 72 atoms. Each supercell has one k-point, away from Γ, and a cutoff of 420 eV. The dipoles' long-range part has VASP's Born charges in PBEsol, and the electronic permittivity in r²SCAN from our DFT code. It's multiplied by 1.01 in HSE06 and 0.92 in PBEsol, as fitted to their distant force constants.", "Its third- and fourth-order constants were fitted to the forces in small, randomly shaken supercells, in r²SCAN and in PBEsol. HSE06 has no fit of its own. It takes r²SCAN's, with the third order multiplied by 0.99, the ratio of the two methods' cubic forces in one shaken supercell.", "The conductivity is the lattice's alone, with three-phonon, four-phonon and natural isotope scattering, and is a mean over directions unless one is named. Relaxation times were summed over a mesh of 10,625 wavevectors, except in the three lowest branches, which our own script summed over 6,000 distinct ones that crowd towards Γ. There the three- and four-phonon rates are interpolated, with the three-phonon ones near Γ calculated on meshes two and four times as fine. For longer waves than were calculated, both are taken to fall as the square of the frequency. What the full solution of the Boltzmann equation adds to the relaxation times' result was taken from a mesh of 2,025 wavevectors, and the tunnelling between branches was added."], "known_error": "This method missed our pass mark against measurements at 300 K. For 11 impurities that give few free carriers, r²SCAN's added thermal resistivity is typically off by a factor of 1.6, either way, where the mark was 1.5. The worst three are off by 2.5 to 3, and the conductivity itself typically by 22%. Of 21 pairs of their samples that differ clearly, 15 are in the right order. A twelfth impurity gave no result. It's much worse for dopants that give free carriers. For five in Si, 3C-SiC and GaN, the measured added resistivity is typically four times r²SCAN's, and can be far more, probably because the carriers' own scattering is left out. So these values aren't those of a crystal with that many free carriers. The change in the force constants is cut off beyond the nearest atoms, in every method alike. Against r²SCAN's own forces for a frozen sound wave, on ten dopants, that put the bonds' part of the scattering off by about 10% in the middle of the acoustic band, and by a typical factor of 1.5 (2.7 at worst) at the lowest frequencies tested, either way. Against published calculations of 12 defects, r²SCAN's added resistivity is within 40% for nine. For three shallow dopants it's about two to four times smaller than theirs, which we haven't explained."}, "results": {"r²SCAN": {"mean_conductivity_at_300_K_without_free_carriers_W_per_m_K": {"pure": 339, "1e17 per cm³": 338, "1e18 per cm³": 332, "1e19 per cm³": 285, "1e20 per cm³": 159, "1e21 per cm³": 58.8}, "defects_per_cm3_that_lower_it_by": {"a tenth": 5.5e+18, "half": 8.3e+19}, "with_1e20_defects_per_cm3": {"fall_at_300_K_percent": 53, "added_thermal_resistivity_at_300_K_m_K_per_kW": 3.4, "conductivity_at_300_K_with_part_of_the_scattering_W_per_m_K": {"the change of mass alone": 319, "the change of the bonds alone": 160}, "other_conductivities_W_per_m_K": {"across c, at 300 K": {"pure": 347, "with_defects": 163}, "along c, at 300 K": {"pure": 324, "with_defects": 150}, "at 200 K": {"pure": 724, "with_defects": 242}, "at 400 K": {"pure": 219, "with_defects": 121}, "at 600 K": {"pure": 129, "with_defects": 84.7}, "with boundaries that limit free paths to 20 nm, at 300 K": {"pure": 36.8, "with_defects": 27.1}, "with boundaries that limit free paths to 100 nm, at 300 K": {"pure": 103, "with_defects": 54.2}, "with boundaries that limit free paths to 1000 nm, at 300 K": {"pure": 227, "with_defects": 94.8}}, "below_which_half_of_the_heat_is_carried_by_relaxation_times_at_300_K": {"frequency_THz": {"pure": 5.4}, "free_path_nm": {"pure": 280}}, "mean_scattering_rates_of_phonons_at_300_K_per_ns": {"2 THz": {"by_the_defects": 0.48, "by_their_mass_alone": 0.024, "by_their_bonds_alone": 0.48, "in_the_pure_crystal": 3.2}, "3 THz": {"by_the_defects": 3.3, "by_their_mass_alone": 0.12, "by_their_bonds_alone": 3.5, "in_the_pure_crystal": 7.0}, "4 THz": {"by_the_defects": 60, "by_their_mass_alone": 0.35, "by_their_bonds_alone": 88, "in_the_pure_crystal": 13}, "6 THz": {"by_the_defects": 160, "by_their_mass_alone": 1.6, "by_their_bonds_alone": 140, "in_the_pure_crystal": 32}, "8 THz": {"by_the_defects": 130, "by_their_mass_alone": 7.4, "by_their_bonds_alone": 120, "in_the_pure_crystal": 63}, "12 THz": {"by_the_defects": 120, "by_their_mass_alone": 6.0, "by_their_bonds_alone": 110, "in_the_pure_crystal": 150}}}, "lowest_resonance": {"frequency_THz": 4.3}, "the_guest's_neighbours": [{"to": "3 Al", "distance_Å": 2.01, "stretching_constant_eV_per_Å2": -0.7}, {"to": "1 Al", "distance_Å": 2.75, "stretching_constant_eV_per_Å2": -0.7}], "N's_neighbours_in_the_pure_crystal": [{"to": "3 Al", "distance_Å": 1.89, "stretching_constant_eV_per_Å2": 9.0}, {"to": "1 Al", "distance_Å": 1.9, "stretching_constant_eV_per_Å2": 8.2}], "principal_stiffnesses_against_moving_that_atom_alone_eV_per_Å2": {"H": [2.7, 3.1, 3.1], "N in the pure crystal": [21.3, 22.4, 22.4]}}, "HSE06": {"mean_conductivity_at_300_K_without_free_carriers_W_per_m_K": {"pure": 334, "1e17 per cm³": 334, "1e18 per cm³": 327, "1e19 per cm³": 281, "1e20 per cm³": 156, "1e21 per cm³": 58.2}, "defects_per_cm3_that_lower_it_by": {"a tenth": 5.4e+18, "half": 8.3e+19}, "with_1e20_defects_per_cm3": {"fall_at_300_K_percent": 53, "added_thermal_resistivity_at_300_K_m_K_per_kW": 3.4, "conductivity_at_300_K_with_part_of_the_scattering_W_per_m_K": {"the change of mass alone": 315, "the change of the bonds alone": 159}, "other_conductivities_W_per_m_K": {"across c, at 300 K": {"pure": 342, "with_defects": 160}, "along c, at 300 K": {"pure": 320, "with_defects": 149}, "at 200 K": {"pure": 712, "with_defects": 237}, "at 400 K": {"pure": 216, "with_defects": 120}, "at 600 K": {"pure": 127, "with_defects": 83.8}, "with boundaries that limit free paths to 20 nm, at 300 K": {"pure": 36.8, "with_defects": 27.2}, "with boundaries that limit free paths to 100 nm, at 300 K": {"pure": 102, "with_defects": 54.1}, "with boundaries that limit free paths to 1000 nm, at 300 K": {"pure": 224, "with_defects": 93.7}}, "below_which_half_of_the_heat_is_carried_by_relaxation_times_at_300_K": {"frequency_THz": {"pure": 5.3}, "free_path_nm": {"pure": 280}}, "mean_scattering_rates_of_phonons_at_300_K_per_ns": {"2 THz": {"by_the_defects": 0.5, "by_their_mass_alone": 0.025, "by_their_bonds_alone": 0.5, "in_the_pure_crystal": 3.3}, "3 THz": {"by_the_defects": 3.6, "by_their_mass_alone": 0.12, "by_their_bonds_alone": 4.0, "in_the_pure_crystal": 7.1}, "4 THz": {"by_the_defects": 79, "by_their_mass_alone": 0.35, "by_their_bonds_alone": 110, "in_the_pure_crystal": 14}, "6 THz": {"by_the_defects": 160, "by_their_mass_alone": 1.6, "by_their_bonds_alone": 120, "in_the_pure_crystal": 32}, "8 THz": {"by_the_defects": 130, "by_their_mass_alone": 7.4, "by_their_bonds_alone": 120, "in_the_pure_crystal": 65}, "12 THz": {"by_the_defects": 120, "by_their_mass_alone": 5.7, "by_their_bonds_alone": 110, "in_the_pure_crystal": 150}}}, "lowest_resonance": {"frequency_THz": 4.3}, "the_guest's_neighbours": [{"to": "3 Al", "distance_Å": 2.02, "stretching_constant_eV_per_Å2": -0.7}, {"to": "1 Al", "distance_Å": 2.61, "stretching_constant_eV_per_Å2": -1.0}], "N's_neighbours_in_the_pure_crystal": [{"to": "3 Al", "distance_Å": 1.89, "stretching_constant_eV_per_Å2": 8.8}, {"to": "1 Al", "distance_Å": 1.9, "stretching_constant_eV_per_Å2": 7.9}], "principal_stiffnesses_against_moving_that_atom_alone_eV_per_Å2": {"H": [2.6, 3.1, 3.1], "N in the pure crystal": [21.2, 22.4, 22.4]}}, "PBEsol": {"mean_conductivity_at_300_K_without_free_carriers_W_per_m_K": {"pure": 308, "1e17 per cm³": 308, "1e18 per cm³": 302, "1e19 per cm³": 259, "1e20 per cm³": 143, "1e21 per cm³": 52.0}, "defects_per_cm3_that_lower_it_by": {"a tenth": 5.5e+18, "half": 8.1e+19}, "with_1e20_defects_per_cm3": {"fall_at_300_K_percent": 54, "added_thermal_resistivity_at_300_K_m_K_per_kW": 3.8, "conductivity_at_300_K_with_part_of_the_scattering_W_per_m_K": {"the change of mass alone": 290, "the change of the bonds alone": 144}, "other_conductivities_W_per_m_K": {"across c, at 300 K": {"pure": 314, "with_defects": 146}, "along c, at 300 K": {"pure": 297, "with_defects": 136}, "at 200 K": {"pure": 644, "with_defects": 210}, "at 400 K": {"pure": 201, "with_defects": 111}, "at 600 K": {"pure": 118, "with_defects": 77.8}, "with boundaries that limit free paths to 20 nm, at 300 K": {"pure": 35.5, "with_defects": 26.4}, "with boundaries that limit free paths to 100 nm, at 300 K": {"pure": 97.6, "with_defects": 52.2}, "with boundaries that limit free paths to 1000 nm, at 300 K": {"pure": 211, "with_defects": 89.3}}, "below_which_half_of_the_heat_is_carried_by_relaxation_times_at_300_K": {"frequency_THz": {"pure": 5.2}, "free_path_nm": {"pure": 260}}, "mean_scattering_rates_of_phonons_at_300_K_per_ns": {"2 THz": {"by_their_mass_alone": 0.029, "in_the_pure_crystal": 3.7}, "3 THz": {"by_their_mass_alone": 0.14, "in_the_pure_crystal": 7.8}, "4 THz": {"by_the_defects": 120, "by_their_mass_alone": 0.4, "by_their_bonds_alone": 100, "in_the_pure_crystal": 15}, "6 THz": {"by_the_defects": 150, "by_their_mass_alone": 1.9, "by_their_bonds_alone": 140, "in_the_pure_crystal": 36}, "8 THz": {"by_the_defects": 130, "by_their_mass_alone": 8.1, "by_their_bonds_alone": 120, "in_the_pure_crystal": 70}, "12 THz": {"by_the_defects": 110, "by_their_mass_alone": 5.7, "by_their_bonds_alone": 100, "in_the_pure_crystal": 180}}}, "lowest_resonance": {"frequency_THz": 4.0}, "the_guest's_neighbours": [{"to": "3 Al", "distance_Å": 2.02, "stretching_constant_eV_per_Å2": -0.5}, {"to": "1 Al", "distance_Å": 2.54, "stretching_constant_eV_per_Å2": -0.9}], "N's_neighbours_in_the_pure_crystal": [{"to": "3 Al", "distance_Å": 1.89, "stretching_constant_eV_per_Å2": 8.8}, {"to": "1 Al", "distance_Å": 1.9, "stretching_constant_eV_per_Å2": 7.9}], "principal_stiffnesses_against_moving_that_atom_alone_eV_per_Å2": {"H": [2.3, 2.9, 2.9], "N in the pure crystal": [19.9, 21.1, 21.1]}}}, "structure": {"host": {"cell_in_Å": {"r²SCAN": {"a": 3.105, "c": 4.976}, "HSE06": {"a": 3.104, "c": 4.975}, "PBEsol": {"a": 3.113, "c": 4.982}}, "sites_in_r²SCAN": [["Al", "2b", 0.3333, 0.6667, 0.0017], ["N", "2b", 0.3333, 0.6667, 0.3833]], "starting_structure": "a measured one from the Crystallography Open Database"}, "the_guest's_place_in_r²SCAN_as_fractions_of_the_cell": [0.333, 0.666, 0.424], "nearby_atoms_in_r²SCAN_in_Å_from_the_guest_with_x_along_a_and_y_in_the_plane_of_a_and_b": [["H", 0.0, 0.0, 0.0], ["Al", 1.7, -0.98, 0.46], ["Al", 0.0, 1.96, 0.46], ["Al", -1.69, -0.98, 0.46], ["Al", 0.0, 0.0, -2.75], ["N", 1.55, -0.89, 2.29], ["N", -1.54, -0.89, 2.29], ["Al", 0.0, 0.0, 2.91], ["N", 0.0, 1.78, 2.29], ["N", -1.55, 2.68, -0.21], ["N", 1.54, -2.68, -0.21], ["N", 3.09, 0.01, -0.21], ["N", 1.55, 2.68, -0.21], ["N", -3.09, 0.01, -0.21], ["N", -1.54, -2.68, -0.21], ["N", 1.58, -0.91, -2.71], ["N", 0.0, 1.82, -2.71], ["N", -1.58, -0.91, -2.71]]}, "notes": {"on all the methods": ["These values are for this defect alone, spread at random, with no clusters or precipitates. The higher concentrations may be far more than the crystal can dissolve.", "A charged defect comes with free carriers or with other defects that balance its charge, and their own scattering is left out, as is any heat that carriers conduct. For a shallow dopant, the free carriers can scatter more than the dopant does.", "The charge's pull on the ions is included only within the supercell. In 16 tests in r²SCAN, carrying it on to 11 Å by Coulomb's law typically raised the added resistivity by about 10% (from −4 to +21%), so it's probably a little low here, unless other charges screen that pull. The rates at the lowest frequencies typically rose by half, and at most nearly threefold, while some others fell. In 56 more tests it moved the lowest resonance by over 10% in about a tenth, and at most by a factor of two.", "Spin–orbit coupling is left out.", "In r²SCAN, the added resistivity at 1e20 per cm³ changes by 1.9% without the finest mesh of wavevectors, by relaxation times, and by 2.5% if the second neighbours' own force constants come from the strain alone.", "The pure crystal's own force constants and scattering rates were calculated once beforehand, in 203 core-hours, which the runs below leave out.", "VASP prints its BRMIX warning once in a charged cell's first, rough run, since that starts from neutral atoms' density. That one is harmless."]}, "run_times": ["r²SCAN relaxation in VASP, 3 runs (72 to 192 atoms): 256 to 1,689 s each on 32 vCPUs (AMD EPYC, Intel Xeon).", "r²SCAN relaxation in VASP (72 atoms): 115 s on 16 vCPUs (AMD EPYC).", "r²SCAN force constants in VASP (72 atoms): 2,069 s on 16 vCPUs (AMD EPYC).", "the change in the force constants, and the supercell's stability, 4 runs: 2 s each on 4 vCPUs (AMD EPYC).", "r²SCAN force constants in VASP, 3 runs (192 atoms): 988 to 1,719 s each on 32 vCPUs (AMD EPYC, Intel Xeon).", "the change in the force constants, matched between the supercells, 3 runs: 1 to 2 s each on 4 vCPUs (Intel Xeon).", "the T-matrix, and the Boltzmann equation in phono3py, 3 runs: 186 to 192 s each on 16 vCPUs (Intel Xeon).", "the scattering's phase shifts, for any resonances, 3 runs: 66 to 70 s each on 16 vCPUs (Intel Xeon).", "HSE06 relaxation in VASP (72 atoms): 423 s on 16 vCPUs (AMD EPYC).", "HSE06 force constants in VASP (72 atoms): 2,164 s on 16 vCPUs (AMD EPYC).", "PBEsol relaxation in VASP (72 atoms): 183 s on 16 vCPUs (AMD EPYC).", "PBEsol force constants in VASP (72 atoms): 338 s on 16 vCPUs (Intel Xeon)."]}